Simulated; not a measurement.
{"formula": "Sr2Pd5As2", "space_group": "P4/mmm", "property": "plasma frequency and Fermi velocity", "method": {"name": "r²SCAN", "program": "The DFT code and BoltzTraP2 26.3.1", "known_error": "In our tests on 28 metals, its plasma frequencies missed the measured ones by 13% in the median and were mostly too high, most of all in the magnets Fe and FeSn, at 1.7 and 2.6 times the measured."}, "notes": ["BoltzTraP2 interpolated the bands from 726 irreducible k-points. The sums over the Fermi surface are at 300 K, without spin–orbit coupling. The plasma frequency is Drude's, unscreened. All electrons are taken to have one mean free path λ, which isn't calculated. Correlations that make electrons heavier are left out."], "structure": {"cell": {"a": 4.571, "c": 8.622}, "sites": [["Sr", "1a", 0, 0, 0], ["Sr", "1b", 0, 0, 0.5], ["Pd", "1c", 0.5, 0.5, 0], ["Pd", "4i", 0, 0.5, 0.2249], ["As", "2h", 0.5, 0.5, 0.3249]], "relaxed_in": "r²SCAN", "starting_structure": "a calculated one from the Alexandria database"}, "values": {"plasma_frequency_eV": 4.1, "rms_fermi_velocity_1e5_m_per_s": 5.78, "resistivity_times_mean_free_path_1e-16_ohm_m2": 17.7, "lowest_plasma_frequency_eV": 4.08, "highest_plasma_frequency_eV": 4.1, "resistivity_times_mean_free_path_along_best_axis_1e-16_ohm_m2": 17.4, "resistivity_times_mean_free_path_along_worst_axis_1e-16_ohm_m2": 18.3}, "ground_state": {"method": "r²SCAN", "program": "dft", "energy_above_hull_meV_per_atom": 104, "magnetic_order": "none"}, "notes_on_the_results": {"notes": ["The plasma frequency is 4.10 eV in the ab plane and 4.08 along c, with a root mean square of 4.10. On their own k-mesh, these sums have 0.39 states per eV and atom at the Fermi level.", "The resistivity times λ is 17.4 × 10⁻¹⁶ Ω m² in the ab plane and 18.3 along c, with a harmonic mean of 17.7."]}, "run_times": {"this_property": ["r²SCAN single point with band energies (9 atoms, 294 k-points, bands at 50 k-points): 19 s on 4 vCPUs (AMD EPYC).", "r²SCAN single point with band energies, 6 runs (9 atoms, 294 k-points): from 11 s (bands at 288 k-points) to 23 s (bands at 320 k-points) on 16 vCPUs (AMD EPYC), summing to 1.7 min.", "BoltzTraP2, band interpolation and Boltzmann transport, 4 runs (9 atoms, 4 bands): from 4 s (50 irreducible k-points) to 7 s (726 irreducible k-points) on 4 vCPUs (Intel Xeon), summing to 21 s.", "Together these used 30 vCPU-minutes."]}}